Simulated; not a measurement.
{"formula": "MgTiPd6", "space_group": "P4/mmm", "property": "Bader charges", "method": {"name": "r²SCAN, with Bader's analysis of the density", "program": "our DFT code", "known_error": "In our tests on over 100 crystals, our DFT code's and VASP's mean charges of an element differed by 0.01 e in the median, and by about 0.3 e at most, in perchlorates, where our DFT code's match a calculation with all the electrons."}, "notes": ["Sites are numbered by element in the order of the structure's list, and are given only where an element's atoms differ by 0.05 e or more.", "A Bader charge is not an oxidation state: in a salt it's usually smaller, and in an alloy it also counts how the atoms share the space.", "Our own script averages the atoms' charges, and gives any maximum of the density on a bond between two like atoms of a non-metal or metalloid to those atoms.", "Electrons between the atoms, as in an electride, count as an atom's unless the density has a maximum there."], "values": {"mean_charges_e": {"Mg": 1.61, "Ti": 1.6, "Pd": -0.53}, "charges_of_unlike_sites_e": {"Pd1": -0.62, "Pd2": -0.46, "Pd3": -0.53}, "mean_basin_volumes_Å3": {"Mg": 5.5, "Ti": 9.5, "Pd": 17.5}}, "structure": {"cell": {"a": 3.916, "c": 7.812}, "sites": [["Mg", "1a", 0, 0, 0], ["Ti", "1b", 0, 0, 0.5], ["Pd", "1c", 0.5, 0.5, 0], ["Pd", "1d", 0.5, 0.5, 0.5], ["Pd", "4i", 0, 0.5, 0.2573]], "relaxed_in": "r²SCAN", "starting_structure": "a calculated one from the Alexandria database"}, "ground_state": {"method": "r²SCAN", "program": "our DFT code", "energy_above_hull_meV_per_atom": 0, "magnetic_order": "none"}, "run_times": {"this_property": ["Our DFT code, r²SCAN single point with Bader charges (8 atoms, 810 k-points): 27 s on 4 vCPUs (AMD EPYC)."]}}